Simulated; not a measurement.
{"formula": "Hf4Nb2Ga3C3", "space_group": "C2/c", "property": "plasma frequency and Fermi velocity", "method": {"name": "r²SCAN", "program": "The DFT code and BoltzTraP2 26.3.1", "known_error": "In our tests on 28 metals, its plasma frequencies missed the measured ones by 13% in the median and were mostly too high, most of all in the magnets Fe and FeSn, at 1.7 and 2.6 times the measured."}, "notes": ["BoltzTraP2 interpolated the bands from 3383 irreducible k-points. The sums over the Fermi surface are at 300 K, without spin–orbit coupling. The plasma frequency is Drude's, unscreened. All electrons are taken to have one mean free path λ, which isn't calculated. Correlations that make electrons heavier are left out."], "values": {"plasma_frequency_eV": 2.67, "rms_fermi_velocity_1e5_m_per_s": 3.53, "resistivity_times_mean_free_path_1e-16_ohm_m2": 27.8, "lowest_plasma_frequency_eV": 2.19, "highest_plasma_frequency_eV": 2.92, "resistivity_times_mean_free_path_along_best_axis_1e-16_ohm_m2": 25.1, "resistivity_times_mean_free_path_along_worst_axis_1e-16_ohm_m2": 31.4}, "structure": {"cell": {"a": 9.684, "b": 5.595, "c": 14.118, "beta": 103.19}, "sites": [["Hf", "8f", 0.1147, 0.0803, 0.0937], ["Hf", "8f", 0.2173, 0.0848, 0.4063], ["Nb", "8f", 0.0569, 0.4156, 0.9167], ["Ga", "4e", 0, 0.8844, 0.25], ["Ga", "8f", 0.1506, 0.4324, 0.2491], ["C", "4c", 0.25, 0.25, 0], ["C", "8f", 0.0832, 0.2499, 0.5]], "relaxed_in": "r²SCAN", "starting_structure": "a calculated one from the Open Quantum Materials Database"}, "ground_state": {"method": "r²SCAN", "program": "dft", "energy_above_hull_meV_per_atom": 13, "magnetic_order": "none"}, "notes_on_the_results": {"notes": ["The plasma frequency is 2.92 eV at 8° from a, 2.82 along b and 2.19 at 8° from the normal to the ab plane, with a root mean square of 2.67. On their own k-mesh, these sums have 0.34 states per eV and atom at the Fermi level.", "The resistivity times λ is 25.1 × 10⁻¹⁶ Ω m² at 21° from a, 27.5 along b and 31.4 at 4° from [101], with a harmonic mean of 27.8."]}, "run_times": {"this_property": ["r²SCAN single point with band energies, 13 runs (24 atoms, 144 k-points): from 33 s (bands at 61 k-points) to 4.2 min (bands at 846 k-points) on 16 vCPUs (Intel Xeon), summing to 25 min.", "BoltzTraP2, band interpolation and Boltzmann transport, 4 runs (24 atoms): from 3 s (8 bands, 432 irreducible k-points) to 10 s (8 bands, 1,214 irreducible k-points) on 4 vCPUs (Intel Xeon), summing to 22 s.", "BoltzTraP2, band interpolation and Boltzmann transport (24 atoms, 8 bands, 3,383 irreducible k-points): 29 s on 32 vCPUs (Intel Xeon).", "Together these used 6.9 vCPU-hours."]}}